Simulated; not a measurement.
{"formula": "Ba4ZrOs3O12", "space_group": "R-3m", "property": "effective masses", "method": {"name": "r²SCAN without spin–orbit coupling or phonons, as the bare bands' conductivity masses, averaged over each edge's carriers at 300 K", "program": "The DFT code and BoltzTraP2 26.3.1"}, "notes": ["A carrier's mass is the harmonic mean over directions.", "The distance to the next band is the least at one k-point, among the states within 0.1 eV of the edge.", "The moments are held in their order, which a real crystal may have lost at 300 K. Another order, even of nearly the same energy, can halve or double a heavy mass.", "Coordinates of k are in the reciprocal axes of the conventional cell.", "The remaining notes are on the crystal's structure and ground state.", "With spin–orbit coupling a gap in r²SCAN is usually too narrow, so it needn't be nearer the real one than the gap without.", "The magnetic orders were compared without spin–orbit coupling, which is strong on Os, and can change which is lowest.", "r²SCAN can choose the wrong magnetic order, or give one to a crystal that really has none."], "caution": "Some of these results are doubtful; see the notes after them.", "values": {"electron_mass_mₑ": 5.2, "electron_masses_by_direction_mₑ": {"in the ab plane": 3.9, "along c": 16}, "electron_density_of_states_mass_mₑ": 11, "effective_density_of_conduction_states_at_300_K_per_cm3": 9.6e+20, "conduction_bottom_at": "zone-boundary point k = (0, 0, 1.5)", "distance_to_the_next_conduction_band_of_its_spin_eV": 0.0, "hole_mass_mₑ": 4.3, "hole_masses_by_direction_mₑ": {"in the ab plane": 4.8, "along c": 3.7}, "hole_density_of_states_mass_mₑ": 6.8, "effective_density_of_valence_states_at_300_K_per_cm3": 4.5e+20, "valence_top_at": "zone-boundary point k = (0.5, 0, 0.5)", "distance_to_the_next_valence_band_of_its_spin_eV": 0.03}, "structure": {"cell": {"a": 5.815, "c": 29.178}, "sites": [["Ba", "6c", 0, 0, 0.1296], ["Ba", "6c", 0, 0, 0.2862], ["Zr", "3a", 0, 0, 0], ["Os", "3b", 0, 0, 0.5], ["Os", "6c", 0, 0, 0.412], ["O", "18h", 0.1561, 0.8439, 0.4549], ["O", "18h", 0.1628, 0.8372, 0.6263]], "relaxed_in": "r²SCAN", "starting_structure": "a calculated one from the Open Quantum Materials Database"}, "ground_state": {"method": "r²SCAN", "program": "dft", "energy_above_hull_meV_per_atom": 25, "magnetic_order": "antiferromagnetic"}, "notes_on_the_results": {"notes": ["Spin–orbit coupling, which is left out, takes much of r²SCAN's gap, so the real masses may be far from these, and even several times lighter.", "Two bands of one spin meet at the conduction bottom, to within 5 meV.", "The gap of these bands, 0.28 eV, is well under HSE06's, 1.18, but HSE06 can overstate the gaps of such compounds, so either may be the nearer.", "The real crystal may be a metal, without these band edges.", "The remaining notes are on the crystal's structure and ground state.", "Without a U, the gap in r²SCAN of a compound with moments on an open d shell can be several times too narrow.", "By the formula's charges, its Os has four 5d electrons, and in an octahedron spin–orbit coupling usually leaves such an ion with no moment (J = 0). So the real crystal may well have no moments on Os, and no order of them. In our tests K₂OsBr₆ and Ba₂YIrO₆ kept their moments even with the coupling, though both are really non-magnetic (Warzanowski et al., doi:10.1103/PhysRevB.108.125120, 2023; and Hammerath et al., arXiv:1707.06027, 2017)."], "on_the_method": {"known_error": "We have no test on magnets or on bands as narrow as its electrons' and holes', whose masses depend strongly on the functional, and whose real carriers often hop as small polarons."}}, "run_times": {"this_property": ["r²SCAN single point with band energies, 6 runs (20 atoms, 196 k-points, spin-polarised): from 32 s (bands at 1 k-point) to 3.2 min (bands at 320 k-points) on 16 vCPUs, summing to 8.6 min.", "BoltzTraP2, band interpolation and Boltzmann transport (20 atoms, 10 bands, 232 irreducible k-points): 8 s on 4 vCPUs (AMD EPYC).", "Together these used 2.3 vCPU-hours."]}}